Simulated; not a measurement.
{"formula": "Ni2AuAl", "space_group": "P4/mmm", "property": "electric field gradients and quadrupole couplings", "method": {"name": "r²SCAN", "program": "our DFT code", "known_error": "These runs use's own PAW data, which differ from the ground state's."}, "notes": ["The gradients are for atoms at rest. Vzz is the tensor's principal value of largest size. A coupling is the size of eQVzz/h, for the isotope's tabulated quadrupole moment Q (Stone, IAEA, INDC(NDS)-0833, 2021).", "Spin–orbit coupling is left out, which can move the gradients at and beside Au. In our tests it moved some heavy elements' by next to nothing, and Bi's in Bi₂Se₃ by over half."], "caution": "Some of these results are doubtful; see the notes after them.", "values": {"sites": {"Ni": {"Vzz_1e21_V_per_m2": -0.73, "asymmetry": 0.0, "isotope": "61Ni", "quadrupole_coupling_size_MHz": 2.84, "highest_NQR_line_MHz": 1.42}, "Au": {"Vzz_1e21_V_per_m2": 1.52, "asymmetry": 0.0, "Vzz_axis": "along c", "isotope": "197Au", "quadrupole_coupling_size_MHz": 20.1, "highest_NQR_line_MHz": 10.0}, "Al": {"Vzz_1e21_V_per_m2": 0.6, "asymmetry": 0.0, "isotope": "27Al", "quadrupole_coupling_size_MHz": 2.14, "highest_NQR_line_MHz": 0.643}}}, "structure": {"cell": {"a": 2.873, "c": 6.202}, "sites": [["Ni", "2g", 0, 0, 0.2813], ["Au", "1c", 0.5, 0.5, 0], ["Al", "1d", 0.5, 0.5, 0.5]], "relaxed_in": "r²SCAN", "starting_structure": "a calculated one from the Alexandria database"}, "ground_state": {"method": "r²SCAN", "program": "our DFT code", "energy_above_hull_meV_per_atom": 71, "magnetic_order": "none"}, "notes_on_the_results": {"notes": ["By Löwdin's projections in our DFT code, Au's d orbitals hold 9.70 electrons, and dxy + dx²−y² − (dxz + dyz)/2 − dz² is +0.04, with z along the axis of Vzz. These counts move charge from anions to cations, so they compare only between sites with like neighbours, and to about 0.03 electron. A positive imbalance makes Vzz more positive, but uneven p orbitals, which aren't counted, often outweigh it.", "The gradient at Au is less sure than the known error says. Those of linear gold(I) were 11 to 38% too small, and those of square-planar gold(III) up to 1.9 mm/s off, most of all where the measured one is near zero.", "The gradient at Ni is less sure than the known error says. In our repeats of gradients over 0.3 × 10²¹ V/m² that passed our other checks, our DFT code's and VASP's sizes differed by over a quarter at 17 of 48 sites of Ni, against 4% of the sites of most other elements.", "At Ni and Al, a coarser mesh of k-points may change the gradient by up to a quarter, or by 0.04 × 10²¹ V/m² where it is small.", "The remaining notes are on the crystal's structure and ground state.", "The crystal's relaxation began in space group Pmmm with 4 atoms in the primitive cell, and ended within 0.03 Å of the higher symmetry of space group P4/mmm."]}, "run_times": {"this_property": ["Our DFT code, r²SCAN single point with electric field gradients (4 atoms, 19,200 k-points): 91 s on 4 vCPUs (Intel Xeon).", "Our DFT code, r²SCAN single point with electric field gradients on a coarser k-mesh as a check (4 atoms, 7,200 k-points): 61 s on 4 vCPUs (Intel Xeon).", "Our DFT code, r²SCAN single point (4 atoms, 4,046 k-points): 18 s on 4 vCPUs (Intel Xeon).", "Together these used 11 vCPU-minutes."]}}